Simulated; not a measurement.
{"formula": "Y3Rh2Au", "space_group": "P4/mmm", "property": "relaxed structure and formation energy", "method": {"name": "r²SCAN", "program": "dft", "known_error": "On alloys and other crystals with few anions or none in our tests, it missed measured formation enthalpies by 0.05 eV per atom and volumes by 1.5% on average. Its competing phases and elements may have used any of our builds. Put on one zero, their energies agreed within 0.13 meV per atom in nine of ten, but about one magnetic run in fifty ended in another state."}, "notes": ["A learned potential took the relaxation's first steps, and DFT finished it. No distortion of lower symmetry was looked for, except any that an order of spins or orbitals brings, so the crystal may be unstable against one.", "The values with spin–orbit coupling rest on a further run, with no atom moved. All the others leave it out.", "The hull is built from a list of measured and predicted phases of these elements, in the same method. Most of those were relaxed by a learned potential and then loosely by DFT, which in a few left the potential's cell as it was.", "In our tests the cohesive energies of 22 transition metals missed by 0.4 eV per atom on average, and a compound carries its elements' errors in proportion.", "The states at the Fermi level are averaged over about 0.1 eV.", "A label such as Y1 counts that element's sites, in the structure's order.", "The formation energy is relative to hcp Y (ferromagnetic in r²SCAN, unlike the real metal; the moments lower that metal by about 40 meV per Y atom), fcc Rh and fcc Au.", "Our list of phases has no other structure of this formula, so none was compared."], "values": {"formation_energy_eV_per_atom": -0.883, "energy_above_hull_meV_per_atom": 18, "cohesive_energy_eV_per_atom": 5.33, "band_gap_eV": 0.0, "states_at_fermi_level_per_eV_per_atom": 0.56, "unenhanced_sommerfeld_coefficient_mJ_per_K2_per_mol_of_atoms": 1.31, "density_g_per_cm3": 8.82, "volume_Å3_per_atom": 21.0, "magnetic_order": "none", "formation_energy_with_spin_orbit_eV_per_atom": -0.889, "band_gap_with_spin_orbit_eV": 0.0, "states_at_fermi_level_with_spin_orbit_per_eV_per_atom": 0.55, "dimensions_of_bonding": 3, "is_polar": false, "nearest_neighbours_Å": {"Y–Rh": 2.96, "Y–Au": 3.1}, "neighbours": {"Y1": "8 Rh at 2.98 Å and 6 Y (2 at 3.41 and 4 at 3.44 Å)", "Y2": "4 Rh at 2.96 Å, 4 Au at 3.10 Å and 5 Y (1 at 3.41 and 4 at 3.44 Å)", "Rh": "8 Y (4 at 2.96 and 4 at 2.98 Å) and 5 Rh (4 at 3.44 and 1 at 3.45 Å)", "Au": "8 Y at 3.10 Å and 4 Au at 3.44 Å"}, "shortest_distances_of_other_pairs_Å": {"Rh–Au": 3.59}, "lowest_mixture_of_other_formulas": [{"formula": "YRh", "space_group": "Pm-3m", "share_of_atoms": 0.667, "formation_energy_eV_per_atom": -0.874, "structure_is_from": "the Materials Project"}, {"formula": "YAu", "space_group": "Cmcm", "share_of_atoms": 0.333, "formation_energy_eV_per_atom": -0.957, "structure_is_from": "the Materials Project"}], "energy_above_that_mixture_meV_per_atom": 18}, "structure": {"cell": {"a": 3.441, "c": 10.641}, "sites": [["Y", "1a", 0, 0, 0], ["Y", "2g", 0, 0, 0.3202], ["Rh", "2h", 0.5, 0.5, 0.1623], ["Au", "1d", 0.5, 0.5, 0.5]], "relaxed_in": "r²SCAN", "before_relaxation": {"source": "a calculated one from the Alexandria database", "space_group": "P4/mmm", "cell": {"a": 3.467, "c": 10.687}, "sites": [["Y", "1a", 0, 0, 0], ["Y", "2g", 0, 0, 0.3197], ["Rh", "2h", 0.5, 0.5, 0.1624], ["Au", "1d", 0.5, 0.5, 0.5]]}}, "notes_on_the_results": {"notes": ["The relaxed crystal is itself among the listed phases, one from Alexandria.", "No lower state came from starting with parallel or opposed spins."]}, "run_times": {"relaxation_and_ground_state": ["The learned potential PET-MAD, first guess at the structure, which DFT may not use (6 atoms): 20 s on 4 vCPUs (AMD EPYC).", "r²SCAN single point, 11 runs: from 7 s (6 atoms, 256 k-points, light settings) to 30 s (12 atoms, 128 k-points, spin-polarised, light settings) on 4 vCPUs (AMD EPYC), summing to 3.0 min.", "r²SCAN relaxation (6 atoms, 288 k-points, 5 steps): 14 s on 4 vCPUs (AMD EPYC).", "r²SCAN relaxation (6 atoms, 726 k-points, 4 steps): 9 s on 16 vCPUs (AMD EPYC).", "r²SCAN single point with band energies (6 atoms, 384 k-points, bands at 164 k-points): 9 s on 4 vCPUs (AMD EPYC).", "r²SCAN single point with density of states (6 atoms, 144 k-points, 1,152-point k-mesh for the density of states): 11 s on 4 vCPUs (AMD EPYC).", "r²SCAN+SOC single point with density of states (6 atoms, 144 k-points, 1,152-point k-mesh for the density of states): 12 s on 16 vCPUs (AMD EPYC).", "Together these used 21 vCPU-minutes."]}}